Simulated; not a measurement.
{"formula": "Mg(HSO4)2", "space_group": "P2_1/c", "property": "large polarons", "method": {"name": "r²SCAN, by Fröhlich's model and Feynman's solution of it, from the band masses, the Born charges and the vibrations at Γ", "program": "dft", "known_error": "In our tests on six simple semiconductors and halides, the electrons' coupling lay within 20% of the value that follows from measurements in five (listed by Devreese, arXiv:cond-mat/0004497) and was half of it in CuCl (whose measured phonon we took from memory), and holes, edges of d or f bands and compounds of Pb, Bi or Po weren't tested."}, "notes": ["Masses are in electron masses, at the polar phonons' energy from each band edge, and α is the Fröhlich coupling. The model leaves out short-range forces, which can trap a carrier whatever its α.", "The remaining notes are on the crystal's structure and ground state.", "The gap in r²SCAN is typically 20 to 30% too narrow, by our tests."], "caution": "Some of these results are doubtful; see the notes after them.", "structure": {"cell": {"a": 4.936, "b": 8.269, "c": 8.075, "beta": 117.33}, "sites": [["Mg", "2a", 0, 0, 0], ["H", "4e", 0.4295, -0.0213, 0.6432], ["S", "4e", 0.3333, 0.1758, 0.772], ["O", "4e", 0.0848, 0.1182, 0.8048], ["O", "4e", 0.2914, 0.1551, 0.2111], ["O", "4e", 0.3217, 0.0831, 0.6004], ["O", "4e", 0.3679, 0.6502, 0.5701]], "relaxed_in": "r²SCAN", "starting_structure": "a measured one from the Crystallography Open Database"}, "values": {"electron_frohlich_coupling": 2.32, "electron_polaron_binding_meV": 179, "electron_polaron_mass_m_e": 0.86, "hole_frohlich_coupling": 6.19, "hole_polaron_binding_meV": null, "hole_polaron_mass_m_e": null, "mean_longitudinal_polar_phonon_meV": 75}, "ground_state": {"method": "r²SCAN", "program": "dft", "energy_above_hull_meV_per_atom": 0, "magnetic_order": "none"}, "notes_on_the_results": {"notes": ["ε∞ is 2.30 and ε₀ is 4.61, and 1/ε∞ − 1/ε₀, as a mean over directions, is 0.217. The longitudinal polar modes that screen most lie between 26 and 168 meV. One mean stands for them only roughly.", "Electrons, at Γ: the conductivity mass is 0.55, and α uses ⟨√m⟩² = 0.55. Summed over the polar modes, α is 2.32, and with a mean phonon of 75 meV the length √(ħ/2mω) is 9.7 Å. The polaron is bound by 179 meV, and its mass is 0.86.", "Holes, at Γ: the conductivity mass is 3.7, and α uses ⟨√m⟩² = 3.9. Summed over the polar modes, α is 6.19, and with a mean phonon of 74 meV the length √(ħ/2mω) is 3.6 Å. The polaron is bound by 519 meV, and its mass is 43. By direction and band, the masses run from about 2.7 to 8.4 or more, so one mass stands for them only roughly. The polaron's binding and mass count as no value, since so strongly coupled a carrier may well trap itself and hop, which a large polaron's model doesn't describe."]}, "run_times": {"this_property": ["r²SCAN DFPT Γ-point phonons, permittivity and Born charges with their ground state (26 atoms, 36 k-points, further k-points of its own for the field's response): 46 s on 16 vCPUs (AMD EPYC).", "r²SCAN single point with band energies (26 atoms, 36 k-points, bands at 105 k-points): 15 s on 16 vCPUs (Intel Xeon).", "Together these used 16 vCPU-minutes."]}}